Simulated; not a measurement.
{"formula": "SrMg4Ir2", "space_group": "P4_2/mnm", "property": "electric field gradients and quadrupole couplings", "method": {"name": "r²SCAN", "program": "dft", "known_error": "These runs use's own PAW data, which differ from the ground state's."}, "notes": ["The gradients are for atoms at rest. Vzz is the tensor's principal value of largest size. A coupling is the size of eQVzz/h, for the isotope's tabulated quadrupole moment Q (Stone, IAEA, INDC(NDS)-0833, 2021).", "Spin–orbit coupling is left out, which can move the gradients at and beside Ir. In our tests it moved some heavy elements' by next to nothing, and Bi's in Bi₂Se₃ by over half."], "caution": "Some of these results are doubtful; see the notes after them.", "values": {"sites": {"Sr": {"Vzz_1e21_V_per_m2": 2.81, "asymmetry": 0.2, "isotope": "87Sr", "quadrupole_coupling_size_MHz": 20.7, "highest_NQR_line_MHz": 3.45}, "Mg": {"Vzz_1e21_V_per_m2": 1.95, "asymmetry": 0.37, "isotope": "25Mg", "quadrupole_coupling_size_MHz": 9.39, "highest_NQR_line_MHz": 2.75}, "Ir": {"Vzz_1e21_V_per_m2": 7.73, "asymmetry": 0.99, "isotope": "191Ir", "quadrupole_coupling_size_MHz": 153, "highest_NQR_line_MHz": 87.8}}}, "structure": {"cell": {"a": 8.183, "c": 4.323}, "sites": [["Sr", "2a", 0, 0, 0], ["Mg", "8i", 0.1685, 0.5872, 0], ["Ir", "4f", 0.2729, 0.2729, 0]], "relaxed_in": "r²SCAN", "starting_structure": "a calculated one from the Alexandria database"}, "ground_state": {"method": "r²SCAN", "program": "dft", "energy_above_hull_meV_per_atom": 58, "magnetic_order": "none"}, "notes_on_the_results": {"notes": ["By Löwdin's projections in the DFT code, Ir's d orbitals hold 8.77 electrons, and dxy + dx²−y² − (dxz + dyz)/2 − dz² is −0.02, with z along the axis of Vzz. These counts move charge from anions to cations, so they compare only between sites with like neighbours, and to about 0.03 electron. A positive imbalance makes Vzz more positive, but uneven p orbitals, which aren't counted, often outweigh it.", "The gradient at Ir is less sure than the known error says.", "At Sr and Mg, a coarser mesh of k-points may change the gradient by up to a quarter, or by 0.04 × 10²¹ V/m² where it is small.", "Where the asymmetry is near 1, Vzz's sign and axis say little."]}, "run_times": {"this_property": ["r²SCAN single point with electric field gradients (14 atoms, 648 k-points): 94 s on 4 vCPUs (Intel Xeon).", "r²SCAN single point with electric field gradients on a coarser k-mesh as a check (14 atoms, 300 k-points): 96 s on 4 vCPUs (Intel Xeon).", "r²SCAN single point (14 atoms, 300 k-points): 18 s on 4 vCPUs (AMD EPYC).", "Together these used 14 vCPU-minutes."]}}